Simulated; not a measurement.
{"formula": "BaMoOF4", "space_group": "Pbcm", "property": "electric field gradients and quadrupole couplings", "method": {"name": "r²SCAN+U (U = 2.7 eV on Mo)", "program": "dft", "known_error": "In our tests on 74 crystals, none a known magnet or with a U, 83 quadrupole couplings lay typically 10% from the measured ones, but small ones can be far off, and in four salts with nearly degenerate d orbitals Fe's Mössbauer splittings were mostly 1.6 to 3 times too large."}, "notes": ["The gradients are for atoms at rest. Vzz is the tensor's principal value of largest size. A coupling is the size of eQVzz/h, for the isotope's tabulated quadrupole moment Q (Stone, IAEA, INDC(NDS)-0833, 2021). A site's number counts its element's sites in the structure's order.", "The gradients are those of the magnetic state, whose order, uneven filling of the orbitals or slight distortion can give a site a gradient or an asymmetry that the structure's symmetry forbids. Where it makes a site's atoms differ, the largest is given. An NQR line leaves out the hyperfine field of that order, which would split it.", "The remaining notes are on the crystal's structure and ground state.", "The gap in r²SCAN+U may be too narrow, but a U on Mo or W can also open a gap in a crystal that is really a metal.", "r²SCAN+U can choose the wrong magnetic order, or give one to a crystal that really has none."], "caution": "The crystal's structure or ground state is in some doubt; see the notes after the results.", "structure": {"cell": {"a": 5.198, "b": 14.048, "c": 5.72}, "sites": [["Ba", "4d", 0.2401, 0.0917, 0.25], ["Mo", "4d", 0.1889, 0.8246, 0.25], ["O", "4c", 0.9493, 0.25, 0], ["F", "4d", 0.1135, 0.4181, 0.25], ["F", "4d", 0.4817, 0.2509, 0.25], ["F", "8e", 0.3329, 0.5796, 0.5173]], "relaxed_in": "r²SCAN+U (U = 2.7 eV on Mo)", "starting_structure": "a guess, made by putting other elements into another crystal's structure, and relaxing or resizing it with learned potentials"}, "values": {"sites": {"Ba": {"Vzz_1e21_V_per_m2": -5.67, "asymmetry": 0.36, "isotope": "137Ba", "quadrupole_coupling_size_MHz": 32.3, "highest_NQR_line_MHz": 16.5}, "Mo": {"Vzz_1e21_V_per_m2": -8.01, "asymmetry": 0.78, "isotope": "95Mo", "quadrupole_coupling_size_MHz": 4.26, "highest_NQR_line_MHz": 1.17}, "O": {"Vzz_1e21_V_per_m2": -2.7, "asymmetry": 0.76, "Vzz_axis": "along a", "isotope": "17O", "quadrupole_coupling_size_MHz": 1.67, "highest_NQR_line_MHz": 0.459}, "F1": {"Vzz_1e21_V_per_m2": 6.48, "asymmetry": 0.37}, "F2": {"Vzz_1e21_V_per_m2": 9.31, "asymmetry": 0.14}, "F3": {"Vzz_1e21_V_per_m2": 5.67, "asymmetry": 0.2}}}, "ground_state": {"method": "r²SCAN+U", "program": "dft", "energy_above_hull_meV_per_atom": 0, "magnetic_order": "ferromagnetic", "kind_of_order_is_decided_in_this_method": false}, "notes_on_the_results": {"notes": ["By Löwdin's projections, O's p orbital along the axis of Vzz holds 1.67 electrons, and the two across it 1.61 each on average. These counts move charge from anions to cations, so they compare only between sites with like neighbours, and to about 0.03 electron. In our tests an imbalance of under 0.2 electron followed the gradient poorly.", "The remaining notes are on the crystal's structure and ground state.", "The magnetic order is undecided, since the lowest states are too close to rank with confidence.", "The electrons with a U may settle in several states, and this is the lowest that a search found in this cell."]}, "run_times": {"this_property": ["r²SCAN+U single point with electric field gradients (28 atoms, 100 k-points, spin-polarised): 39 s on 16 vCPUs (AMD EPYC).", "r²SCAN+U single point (28 atoms, 100 k-points, spin-polarised): 43 s on 16 vCPUs (AMD EPYC).", "Together these used 22 vCPU-minutes."]}}